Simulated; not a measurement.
{"formula": "TaO(AsO4)", "space_group": "P4/n", "property": "electric field gradients and quadrupole couplings", "method": {"name": "r²SCAN", "program": "dft", "known_error": "In our tests on 74 crystals, 83 quadrupole couplings of various elements lay typically 10% from the measured ones, and within 25% four times in five, though small ones can be far off."}, "notes": ["The gradients are for atoms at rest. Vzz is the tensor's principal value of largest size. A coupling is the size of eQVzz/h, for the isotope's tabulated quadrupole moment Q (Stone, IAEA, INDC(NDS)-0833, 2021). A site's number counts its element's sites in the structure's order.", "Spin–orbit coupling is left out, which can move the gradients at and beside Ta. In our tests it moved some heavy elements' by next to nothing, and Bi's in Bi₂Se₃ by over half.", "The remaining notes are on the crystal's structure and ground state.", "In a wide-gap oxide of Ti, V, Nb, Ta, Mo or W, the gap in r²SCAN is typically 0 to 15% below the measured edge of absorption, by our tests."], "caution": "The crystal's structure or ground state is in some doubt; see the notes after the results.", "structure": {"origin_choice": 2, "cell": {"a": 6.61, "c": 3.969}, "sites": [["Ta", "2c", 0.25, 0.25, 0.2747], ["As", "2a", 0.25, 0.75, 0], ["O", "2c", 0.25, 0.25, 0.7348], ["O", "8g", 0.0458, 0.7004, 0.7638]], "relaxed_in": "r²SCAN", "starting_structure": "a calculated one from the Open Quantum Materials Database"}, "values": {"sites": {"Ta": {"Vzz_1e21_V_per_m2": -17.0, "asymmetry": 0.0, "isotope": "181Ta", "quadrupole_coupling_size_MHz": 1304, "highest_NQR_line_MHz": 279}, "As": {"Vzz_1e21_V_per_m2": 4.48, "asymmetry": 0.0, "Vzz_axis": "along c", "isotope": "75As", "quadrupole_coupling_size_MHz": 33.7, "highest_NQR_line_MHz": 16.8}, "O1": {"Vzz_1e21_V_per_m2": 0.57, "asymmetry": 0.0, "isotope": "17O", "quadrupole_coupling_size_MHz": 0.355, "highest_NQR_line_MHz": 0.107}, "O2": {"Vzz_1e21_V_per_m2": 13.6, "asymmetry": 0.09, "isotope": "17O", "quadrupole_coupling_size_MHz": 8.42, "highest_NQR_line_MHz": 2.52}}}, "ground_state": {"method": "r²SCAN", "program": "dft", "energy_above_hull_meV_per_atom": 15, "magnetic_order": "none"}, "notes_on_the_results": {"notes": ["By Löwdin's projections, As's p orbital along the axis of Vzz holds 0.63 electrons, and the two across it 0.65 each on average. These counts move charge from anions to cations, so they compare only between sites with like neighbours, and to about 0.03 electron. In our tests an imbalance of under 0.2 electron followed the gradient poorly.", "The remaining notes are on the crystal's structure and ground state.", "The crystal lies 15 meV per atom above another structure of this formula, one from our own calculations in space group Cmc2_1."]}, "run_times": {"this_property": ["r²SCAN single point with electric field gradients (14 atoms, 216 k-points): 12 s on 4 vCPUs (AMD EPYC).", "r²SCAN single point (14 atoms, 216 k-points): 14 s on 4 vCPUs (AMD EPYC).", "Together these used 1.7 vCPU-minutes."]}}